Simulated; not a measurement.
{"formula": "Li2HfS3", "space_group": "C2/c", "property": "band gap", "method": {"name": "HSE06, without phonons or spin–orbit coupling, but for the values that name the coupling", "program": "dft", "known_error": "In our tests on 150 semiconductors to which it gave 1 to 4 eV, HSE06 missed the measured gap by 0.3 eV on average, and was up to about 1 eV too narrow in ionic ones."}, "notes": ["The change that spin–orbit coupling makes to the gap is from HSE06 made self-consistent with it.", "Coordinates of k are in the reciprocal axes of the conventional cell."], "caution": "The crystal's structure or ground state is in some doubt; see the notes after the results.", "values": {"band_gap_eV": 2.25, "gap_type": "indirect", "valence_top_at": "Γ", "conduction_bottom_at": "zone-boundary point k = (0, 1, 0)", "least_direct_gap_eV": 2.33, "least_direct_gap_at": "zone-boundary point k = (0, 1, 0)", "band_gap_with_spin_orbit_eV": 2.21, "least_direct_gap_with_spin_orbit_eV": 2.34}, "structure": {"cell": {"a": 6.478, "b": 10.971, "c": 6.352, "beta": 110.94}, "sites": [["Li", "4e", 0, 0.2467, 0.25], ["Li", "4e", 0, 0.5854, 0.25], ["Hf", "4e", 0, 0.9144, 0.25], ["S", "4c", 0.25, 0.25, 0], ["S", "8f", 0.2363, 0.0774, 0.5076]], "relaxed_in": "r²SCAN", "starting_structure": "a calculated one from the Open Quantum Materials Database"}, "ground_state": {"method": "r²SCAN", "program": "dft", "energy_above_hull_meV_per_atom": 22, "band_gap_eV": 1.74, "band_gap_with_spin_orbit_eV": 1.71, "magnetic_order": "none"}, "notes_on_the_results": {"notes": ["The remaining notes are on the crystal's structure and ground state.", "The crystal lies 22 meV per atom above another structure of this formula, one from Alexandria in space group C2/m."]}, "run_times": {"this_property": ["HSE06 single point with band energies, 2 runs (12 atoms): 10 s (3×3×3 k-mesh, bands at 1 k-point) and 41 s (60 k-points, bands at 7 k-points) on 16 vCPUs (Intel Xeon).", "HSE06+SOC single point with band energies (12 atoms, 3×3×3 k-mesh, bands at 1 k-point): 3.3 min on 16 vCPUs (Intel Xeon).", "Together these used 66 vCPU-minutes."]}}